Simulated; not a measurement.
{"formula": "Sr3Fe2TiO9", "space_group": "P4/mmm", "property": "plasma frequency and Fermi velocity", "method": {"name": "r²SCAN+U (U = 2.5 eV on Fe and 1.4 eV on Ti)", "program": "The DFT code and BoltzTraP2 26.3.1", "known_error": "In our tests on 28 metals, its plasma frequencies missed the measured ones by 13% in the median and were mostly too high, most of all in the magnets Fe and FeSn, at 1.7 and 2.6 times the measured."}, "notes": ["BoltzTraP2 interpolated the bands from 126 irreducible k-points. The sums over the Fermi surface are at 300 K, without spin–orbit coupling. The plasma frequency is Drude's, unscreened. All electrons are taken to have one mean free path λ, which isn't calculated. Correlations that make electrons heavier are left out.", "These figures depend on the U, and this method can leave a real Mott insulator metallic.", "These are the figures of the magnetic order that is given, and can change much with that order.", "The remaining notes are on the crystal's structure and ground state.", "r²SCAN+U can choose the wrong magnetic order, or give one to a crystal that really has none."], "caution": "The crystal's structure or ground state is in some doubt; see the notes after the results.", "values": {"plasma_frequency_eV": 2.26, "rms_fermi_velocity_1e5_m_per_s": 5.91, "resistivity_times_mean_free_path_1e-16_ohm_m2": 61.7, "lowest_plasma_frequency_eV": 1.23, "highest_plasma_frequency_eV": 2.62, "resistivity_times_mean_free_path_along_best_axis_1e-16_ohm_m2": 48.2, "resistivity_times_mean_free_path_along_worst_axis_1e-16_ohm_m2": 140, "spin_polarisation_of_current_percent": 100}, "structure": {"cell": {"a": 3.875, "c": 11.594}, "sites": [["Sr", "1a", 0, 0, 0], ["Sr", "2g", 0, 0, 0.3294], ["Fe", "2h", 0.5, 0.5, 0.1655], ["Ti", "1d", 0.5, 0.5, 0.5], ["O", "1c", 0.5, 0.5, 0], ["O", "2e", 0, 0.5, 0.5], ["O", "2h", 0.5, 0.5, 0.3309], ["O", "4i", 0, 0.5, 0.1652]], "relaxed_in": "r²SCAN+U (U = 2.5 eV on Fe and 1.4 eV on Ti)", "starting_structure": "a calculated one, made by putting other elements into a structure from the Materials Project or the Crystallography Open Database and relaxing it with the learned potential PET-OMat"}, "ground_state": {"method": "r²SCAN+U", "program": "dft", "energy_above_hull_meV_per_atom": 5, "magnetic_order": "ferromagnetic"}, "notes_on_the_results": {"notes": ["The plasma frequency is 2.62 eV in the ab plane and 1.23 along c, with a root mean square of 2.26.", "The resistivity times λ is 48.2 × 10⁻¹⁶ Ω m² in the ab plane and 140 along c, with a harmonic mean of 61.7.", "The mean plasma frequency is 2.26 eV for the majority spin and 0.03 eV for the minority spin, which add in squares. In these sums the two spins have 0.06 and 0.00 states per eV and atom. With one relaxation time, the current's spin polarisation is 100%, in favour of the majority spin.", "The remaining notes are on the crystal's structure and ground state.", "The Fe ions lie on a symmetry axis and, by a rough count from the net moment, may have their d level partly filled, and no run started from a Jahn–Teller distortion that alternates from ion to ion. So r²SCAN+U could have missed a gap that needs such a distortion, or an order of the orbitals or charges.", "The crystal comes out as a metal with its U, which suits insulators: a U favours moments, and an order of charges or orbitals that would open a gap can be missed."]}, "run_times": {"this_property": ["r²SCAN+U single point with band energies, 3 runs (15 atoms, 1,024 k-points, spin-polarised): from 24 s (bands at 56 k-points) to 48 s (bands at 320 k-points) on 16 vCPUs (AMD EPYC), summing to 1.8 min.", "BoltzTraP2, band interpolation and Boltzmann transport, 2 runs (15 atoms, 14 bands): 6 s (56 irreducible k-points) and 7 s (126 irreducible k-points) on 4 vCPUs (AMD EPYC).", "Together these used 30 vCPU-minutes."]}}